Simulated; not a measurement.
{"formula": "Cu2CdGeSe4", "space_group": "I-42m", "property": "shifts of the vibrations at Γ with pressure", "method": {"name": "harmonic modes at Γ, from force constants by perturbation theory in r²SCAN, in cells with 1% less and more volume, with the shape and atoms relaxed", "program": "The DFT code, with our own scripts for the modes and their slopes", "known_error": "In our tests on 14 insulators without moments, half of 62 measured slopes, all under 10 cm⁻¹ per GPa, were met within 0.4, and nine in ten within 1.1."}, "notes": ["A Grüneisen parameter is −d ln ν/d ln V, and a slope is that times the frequency over the bulk modulus, both at zero pressure and 0 K.", "Under 50 cm⁻¹ neither a Grüneisen parameter nor a slope counts as a value, since a small error in the forces can change them much.", "In our tests, two codes' Grüneisen parameters differed by up to 0.15 for lines above 170 cm⁻¹, and mostly by up to 0.4 for those from 90 to 150, and none under 90 was compared. For a line near 90 cm⁻¹ that pressure softens fast, they were −5.9 and −4.4.", "Polar modes are taken at their transverse frequencies.", "The remaining notes are on the crystal's structure and ground state.", "r²SCAN puts Cu's and Ag's filled d levels too high, so such a compound's gap is typically 0.6 to 1.1 eV too narrow, and can close."], "caution": "The crystal's structure or ground state is in some doubt; see the notes after the results.", "structure": {"cell": {"a": 5.773, "c": 11.081}, "sites": [["Cu", "4d", 0, 0.5, 0.25], ["Cd", "2a", 0, 0, 0], ["Ge", "2b", 0, 0, 0.5], ["Se", "8i", 0.2307, 0.2307, 0.3648]], "relaxed_in": "r²SCAN", "starting_structure": "a calculated one from the Materials Project"}, "values": {"highest_mode_slope_cm-1_per_GPa": 5.9, "highest_mode_gruneisen_parameter": 1.43, "least_gruneisen_parameter_of_modes_from_50_cm-1": 0.1, "modes": [{"frequency_cm-1": 47, "symmetry": "E", "allowed_in": "Raman and infrared", "gruneisen_parameter": null, "slope_cm-1_per_GPa": null, "kinetic_energy_and_motion": "Cd 36%, Se 35%, Cu 29%"}, {"frequency_cm-1": 65, "symmetry": "B1", "allowed_in": "Raman", "gruneisen_parameter": 0.1, "slope_cm-1_per_GPa": 0.1, "kinetic_energy_and_motion": "Cu 78%, Se 22%"}, {"frequency_cm-1": 71, "symmetry": "B2", "allowed_in": "Raman and infrared", "gruneisen_parameter": 0.1, "slope_cm-1_per_GPa": 0.1, "kinetic_energy_and_motion": "Cd 57%, Se 23%, Ge 17%"}, {"frequency_cm-1": 90, "symmetry": "E", "allowed_in": "Raman and infrared", "gruneisen_parameter": 0.1, "slope_cm-1_per_GPa": 0.2, "kinetic_energy_and_motion": "Cu 42%, Se 35%, Ge 20%"}, {"frequency_cm-1": 141, "symmetry": "B2", "allowed_in": "Raman and infrared", "gruneisen_parameter": 2.2, "slope_cm-1_per_GPa": 4.9, "kinetic_energy_and_motion": "Cu 77%, Se 17%; stretches Cu–Se"}, {"frequency_cm-1": 144, "symmetry": "E", "allowed_in": "Raman and infrared", "gruneisen_parameter": 2.1, "slope_cm-1_per_GPa": 4.6, "kinetic_energy_and_motion": "Cu 48%, Cd 29%, Se 16%"}, {"frequency_cm-1": 172, "symmetry": "A2", "allowed_in": "neither Raman nor infrared", "gruneisen_parameter": 1.82, "slope_cm-1_per_GPa": 4.9, "kinetic_energy_and_motion": "Se 100%; stretches Cu–Se"}, {"frequency_cm-1": 175, "symmetry": "A1", "allowed_in": "Raman", "gruneisen_parameter": 1.24, "slope_cm-1_per_GPa": 3.4, "kinetic_energy_and_motion": "Se 100%"}, {"frequency_cm-1": 179, "symmetry": "E", "allowed_in": "Raman and infrared", "gruneisen_parameter": 2.18, "slope_cm-1_per_GPa": 6.1, "kinetic_energy_and_motion": "Se 62%, Cu 24%; stretches Cu–Se"}, {"frequency_cm-1": 188, "symmetry": "E", "allowed_in": "Raman and infrared", "gruneisen_parameter": 2.69, "slope_cm-1_per_GPa": 7.9, "kinetic_energy_and_motion": "Se 58%, Cu 38%; stretches Cu–Se"}, {"frequency_cm-1": 190, "symmetry": "A1", "allowed_in": "Raman", "gruneisen_parameter": 1.6, "slope_cm-1_per_GPa": 4.7, "kinetic_energy_and_motion": "Se 100%"}, {"frequency_cm-1": 193, "symmetry": "B2", "allowed_in": "Raman and infrared", "gruneisen_parameter": 1.34, "slope_cm-1_per_GPa": 4.0, "kinetic_energy_and_motion": "Se 72%, Cd 24%"}, {"frequency_cm-1": 199, "symmetry": "B1", "allowed_in": "Raman", "gruneisen_parameter": 2.15, "slope_cm-1_per_GPa": 6.7, "kinetic_energy_and_motion": "Se 78%, Cu 22%; stretches Cu–Se"}, {"frequency_cm-1": 247, "symmetry": "E", "allowed_in": "Raman and infrared", "gruneisen_parameter": 1.45, "slope_cm-1_per_GPa": 5.6, "kinetic_energy_and_motion": "Ge 57%, Se 43%; stretches Ge–Se"}, {"frequency_cm-1": 264, "symmetry": "B2", "allowed_in": "Raman and infrared", "gruneisen_parameter": 1.43, "slope_cm-1_per_GPa": 5.9, "kinetic_energy_and_motion": "Ge 62%, Se 37%; stretches Ge–Se"}], "bulk_modulus_GPa": 64, "percent_change_of_axes_for_1_percent_of_volume": {"a": 0.3, "c": 0.4}}, "ground_state": {"method": "r²SCAN", "program": "dft", "energy_above_hull_meV_per_atom": 3, "magnetic_order": "none"}, "notes_on_the_results": {"notes": ["A separate calculation of its harmonic spectrum, by frozen waves, found no imaginary mode at its own wavevectors.", "The remaining notes are on the crystal's structure and ground state.", "Learned potentials relaxed some other structures of this formula and put them higher, and DFT didn't calculate them, so one may still be lower."]}, "run_times": {"this_property": ["r²SCAN relaxation in a fixed cell, 5 runs (8 atoms, 200 k-points): from 16 s (1 step) to 32 s (3 steps) on 4 vCPUs (AMD EPYC), summing to 2.0 min.", "r²SCAN DFPT Γ-point phonons with their ground state, 4 runs (8 atoms): from 29 s (200 k-points) to 2.0 min (800 k-points) on 16 vCPUs (AMD EPYC), summing to 5.7 min.", "Together these used 99 vCPU-minutes."]}}